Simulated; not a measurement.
{"formula": "SnH5C2PO3", "space_group": "Cc", "property": "orbital make-up of the electronic states", "method": {"name": "r²SCAN+rVV10, with Löwdin's projections of the states", "program": "our DFT code", "known_error": "In our tests on 61 crystals, our DFT code and VASP agreed within 0.05 eV on a centre and 1 point on a share nine times in ten, but another choice of orbitals often changes a share by 10 to 60% of itself, and typically moves a centre by 0.1 eV, or by 0.3 for an early metal's d and 0.7 for a metal's p."}, "notes": ["Our DFT code projects the states on free atoms' orbitals, made orthogonal by Löwdin's method, and our own script averages over energy, so counts and shares are approximate.", "A shell's centre is the mean energy of the middle 80% of its filled states, over all its element's atoms, and its marks are the means around their 10% and 90% points. Its count includes its share of the bonds, so a formally empty shell has one too.", "Energies are from the valence-band top, and states are counted down to −12 eV, or −17 for Sn 5s. A shell may have gaps between its marks, so its centre is a mean and needn't be a level. Weight in a distant band can pull a mark far out, and the centre too.", "The shares of the highest filled and the lowest empty state are means over any states that are degenerate with them. Those within 0.3 eV can differ, since a flatter band nearby can outweigh that state.", "The rest of the states lies in shells that aren't named, such as most elements' outer s, or in no orbital, as between the atoms.", "These states are calculated without spin–orbit coupling, which would split Sn 5p.", "The remaining notes are on the crystal's structure and ground state.", "The gap in r²SCAN+rVV10 is typically 20 to 30% too narrow, by our tests."], "caution": "Some of these results are doubtful; see the notes after them.", "structure": {"cell": {"a": 4.597, "b": 18.291, "c": 6.396, "beta": 99.19}, "sites": [["Sn", "4a", 0, 0.0707, 0], ["H", "4a", 0.0702, 0.2632, 0.188], ["H", "4a", 0.1562, 0.3739, 0.8399], ["H", "4a", 0.2418, 0.2433, 0.9662], ["H", "4a", 0.3222, 0.1696, 0.366], ["H", "4a", 0.411, 0.3044, 0.1615], ["C", "4a", 0.0313, 0.3497, 0.9548], ["C", "4a", 0.1988, 0.2866, 0.0749], ["P", "4a", 0.4401, 0.0774, 0.621], ["O", "4a", 0.2245, 0.4647, 0.2136], ["O", "4a", 0.231, 0.0273, 0.4747], ["O", "4a", 0.3017, 0.1122, 0.7995]], "relaxed_in": "r²SCAN+rVV10", "starting_structure": "a measured one from the Crystallography Open Database"}, "values": {"filled_shells": {"Sn 5s": {"electrons_per_atom": 1.7, "centre_eV": -3.15, "lower_mark_eV": -8.3, "upper_mark_eV": -0.1}, "Sn 5p": {"electrons_per_atom": 1.1, "centre_eV": -2.95, "lower_mark_eV": -7.1, "upper_mark_eV": -0.1}, "H 1s": {"electrons_per_atom": 0.7, "centre_eV": -5.03, "lower_mark_eV": -10.5, "upper_mark_eV": -2.6}, "C 2p": {"electrons_per_atom": 3.4, "centre_eV": -4.4, "lower_mark_eV": -7.4, "upper_mark_eV": -2.3}, "P 3p": {"electrons_per_atom": 1.3, "centre_eV": -5.6, "lower_mark_eV": -8.8, "upper_mark_eV": -2.9}, "O 2p": {"electrons_per_atom": 5.0, "centre_eV": -3.5, "lower_mark_eV": -7.2, "upper_mark_eV": -1.4}}, "shares_within_0.3_eV_of_the_valence_band_top_percent": {"Sn 5s": 37, "O 2p": 34, "Sn 5p": 20, "C 2p": 4, "P 3p": 1, "H 1s": 1, "the rest": 3}, "shares_within_0.3_eV_of_the_conduction_band_bottom_percent": {"Sn 5p": 73, "O 2p": 7, "C 2p": 2, "H 1s": 1, "P 3p": 1, "the rest": 15}, "shares_of_the_highest_filled_state_percent": {"Sn 5s": 36, "O 2p": 34, "Sn 5p": 20, "C 2p": 5, "H 1s": 1, "P 3p": 1, "the rest": 3}, "shares_of_the_lowest_empty_state_percent": {"Sn 5p": 72, "O 2p": 7, "C 2p": 2, "H 1s": 1, "P 3p": 1, "the rest": 16}}, "ground_state": {"method": "r²SCAN+rVV10", "program": "our DFT code", "energy_above_hull_meV_per_atom": 17, "magnetic_order": "none"}, "notes_on_the_results": {"notes": ["What a shell has below the lowest energy that is counted, as in the 2s bands of N, O and F, is left out, so its count can be short. That limit may run through a band here, so the marks and centres of H 1s may depend on it."]}, "run_times": {"this_property": ["Our DFT code, r²SCAN+rVV10 single point with density of states (24 atoms, 144 k-points, 1,521-point k-mesh for the density of states): 1.9 min on 16 vCPUs (AMD EPYC)."]}}